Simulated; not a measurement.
{"formula": "Cs2TlVF6", "space_group": "R-3m", "property": "magnetic ground state among collinear orders", "method": {"name": "r²SCAN+U (U = 1 eV on V)", "program": "dft", "known_error": "On oxides and halides with a U in our tests, it told rightly whether a magnet has a net moment or is an antiferromagnet in 158 of 184, missed measured ordered moments by 0.3 μB on average, and gave an order to 10 of 11 that really have none. Its competing phases and elements may have used one too. Put on one zero, their energies agreed within 0.13 meV per atom in nine of ten, but about one magnetic run in fifty ended in another state."}, "notes": ["The moments are spins alone, and a site's is that within a sphere whose radius is about 0.4 of its atom's shortest bond.", "The values with spin–orbit coupling rest on a further run, with no atom moved and the spins started along c. All the others leave it out.", "In our tests on five chlorides and bromides, the gap in r²SCAN with a U was up to 1.5 eV too narrow. We have tested no fluoride, whose gap may be several eV too narrow.", "With a U, an order of the d orbitals can distort a crystal far more than it really does."], "caution": "Some of these results are doubtful; see the notes after them.", "values": {"magnetic_order": "ferromagnetic", "kind_of_order_is_decided_in_this_method": false, "net_moment_μB_per_formula_unit": 2.0, "magnetisation_T": 0.12, "site_moments_μB": {"V": 1.55}, "with_spin_orbit": {"sizes_of_spin_moments_μB": {"V": 1.54}, "net_spin_moment_μB_per_formula_unit": 2.0}, "without_it_on_the_same_k_points": {"sizes_of_spin_moments_μB": {"V": 1.55}, "net_spin_moment_μB_per_formula_unit": 2.0}, "list_of_orders": [{"order": "spins opposed in 2/3 of the V–V pairs at 6.51 Å and 1/3 at 6.54 Å", "energy_meV_per_magnetic_atom": -0.1}, {"order": "parallel spins", "energy_meV_per_magnetic_atom": 0}, {"order": "spins opposed in 2/3 of the V–V pairs at 6.51 Å and 2/3 at 6.54 Å", "energy_meV_per_magnetic_atom": 0.0}, {"order": "spins opposed in none of the V–V pairs at 6.51 Å and all at 6.54 Å", "energy_meV_per_magnetic_atom": 0.0}]}, "structure": {"cell": {"a": 6.513, "c": 16.058}, "sites": [["Cs", "6c", 0, 0, 0.249], ["Tl", "3a", 0, 0, 0], ["V", "3b", 0, 0, 0.5], ["F", "18h", 0.141, 0.859, 0.5702]], "relaxed_in": "r²SCAN+U (U = 1 eV on V)", "starting_structure": "a measured one from the Crystallography Open Database"}, "ground_state": {"method": "r²SCAN+U", "program": "dft", "energy_above_hull_meV_per_atom": 0}, "notes_on_the_results": {"notes": ["By their coarse meshes of k-points, the list's energies can be several meV off.", "The lowest orders that were compared lie within 1 meV per magnetic atom of each other, so in this method the crystal would order only below about 10 K, if at all, unless other pairs of spins couple more strongly.", "The crystal's structure is within 0.1 Å of space group Fm-3m.", "The crystal's relaxation began in space group Fm-3m with 10 atoms in the primitive cell, and didn't keep that symmetry.", "The magnetic order is undecided, since the lowest states are too close to rank with confidence. One of them has opposed spins and no net moment, and the values are for another.", "No state is clearly lower than this one, of those found from five collinear starts. The list's distances and energies, per V, are from rougher runs with fewer k-points, on the structure relaxed from parallel spins. With the full k-points, and relaxed only where that promised a gain, the best other state lies 0.1 meV per V lower. That is so slight that parallel spins are shown by convention. The list leaves out the state without moments, which lies at +2227.", "The electrons with a U may settle in several states, and this is the lowest that a search found in this cell. The orbitals with a U have less symmetry than the starting structure, and the atoms were free to follow. A run that starts from free atoms' orbitals, with high parallel spins, ends instead in a metal. Before DFT's relaxation, which may have begun from a structure that a learned potential had relaxed, that lies 58 meV per atom above the lowest state that a search of the orbitals finds."]}}